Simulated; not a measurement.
{"formula": "CaBiCr2O8", "space_group": "I-4m2", "property": "surface energy and work function", "of": {"face": "(1 0 1)", "terminations": ["O, with CrO at 1.67 Å and 2 O at 2.43 Å beneath it as cut", "O, with Cr at 1.64 Å, O at 1.72 Å and 2 O at 2.42 Å beneath it as cut"]}, "method": {"name": "r²SCAN on a slab", "program": "dft", "known_error": "In our r²SCAN tests on four faces of Fe and Ni, work functions were 0.25 to 1.0 eV too low, and Fe's mean surface energy matched measurement; other magnets' are untested."}, "notes": ["The slab was started in the crystal's magnetic order, and no other was tried at the face.", "The surface stress is rough: in our test on one face of a metal, it went from 0.8 to 1.9 N/m with the mesh and the thickness.", "The moments are sizes, for each element's outermost atoms, however deep those lie. Each is within a sphere whose radius is about 0.4 of its atom's shortest bond, so a change in that bond at the face changes the value by that alone.", "The cut isn't flat, but goes round some atoms.", "The cut breaks 8.6 Bi–O (2.38 to 2.48 Å) and 8.6 Ca–O (2.39 to 2.50 Å) bonds per nm², for the two new faces together.", "The slab's two sides differ, so its energy and stress are their means, and any pair of numbers is in the order of the terminations.", "The slab's atoms weren't shaken in DFT, so any distortion that orders the orbitals at the face may have been missed. In our tests with a U on six faces whose ions have a choice of orbitals, shaking lowered two surface energies, by 12 and 23%.", "The slab is bare and stoichiometric. A learned potential (PET-OMat) chose its cut and starting positions, from which r²SCAN relaxed it, with its middle held. A reconstruction may have been missed, and no other thickness was tried.", "The values leave out spin–orbit coupling.", "The remaining notes are on the crystal's structure and ground state.", "Without a U, r²SCAN can turn an insulating oxide or halide with moments into a metal.", "r²SCAN can give a metal moments that are too large, or that the real one lacks, and can choose the wrong order."], "caution": "Some of these results are doubtful; see the notes after them.", "values": {"mean_surface_energy_J_per_m2": 0.59, "work_function_eV": [6.05, 5.71], "mean_tensile_surface_stress_averaged_over_directions_N_per_m": -0.5, "outer_atoms_move_out_from_slab_middle_A": [{"O": -0.12}, {"O": -0.14}], "moment_within_spheres_of_topmost_atoms_μB": [{"Cr": 0.04}, {"Cr": 0.05}], "their_moment_within_spheres_in_the_crystal_μB": [{"Cr": 0.42}, {"Cr": 0.44}]}, "structure": {"cell": {"a": 7.247, "c": 6.328}, "sites": [["Ca", "2a", 0, 0, 0], ["Bi", "2c", 0, 0.5, 0.25], ["Cr", "2b", 0, 0, 0.5], ["Cr", "2d", 0, 0.5, 0.75], ["O", "8i", 0.1806, 0, 0.6634], ["O", "8i", 0.321, 0, 0.0848]], "relaxed_in": "r²SCAN", "starting_structure": "a calculated one from the Alexandria database", "slab": {"atoms": 36, "thickness_A": 14.3, "surface_cell": {"a": 6.02, "b": 6.02, "gamma": 106.0}}}, "ground_state": {"method": "r²SCAN", "program": "dft", "energy_above_hull_meV_per_atom": 40, "magnetic_order": "ferromagnetic"}, "notes_on_the_results": {"notes": ["In r²SCAN+U (U = 1 eV on Cr) the crystal is a metal. Here it's relaxed and cut without the U, which our slabs keep only for closed shells, or for magnets with a clear gap. The slab's d or f electrons may still have settled in other orbitals than the crystal's, which isn't checked directly.", "Another cut of this face gives 0.52 J/m², as the mean of its two sides.", "The remaining notes are on the crystal's structure and ground state.", "The Cr ions lie on a symmetry axis and, by a rough count from the net moment, may have their d level partly filled, and no run started from a Jahn–Teller distortion that alternates from ion to ion. So r²SCAN could have missed a gap that needs such a distortion, or an order of the orbitals or charges."]}, "run_times": {"this_property": ["The learned potential PET-OMat, first guess at the structure, which DFT may not use (12 atoms): 9 s on 4 vCPUs (AMD EPYC).", "The learned potential PET-OMat, screening and relaxations of candidate slabs, 3 runs (at most 96 atoms): from 2.6 min (1 face) to 9.8 min (13 faces) on 16 vCPUs (AMD EPYC), summing to 16 min.", "r²SCAN relaxation in a fixed cell, 4 runs (spin-polarised, cell with vacuum): from 97 s (24 atoms, 36 k-points, 7 steps) to 4.4 min (36 atoms, 30 k-points, 8 steps) on 16 vCPUs (Intel Xeon), summing to 13 min.", "r²SCAN single point, 7 runs (spin-polarised): from 54 s (12 atoms, 1,053 k-points) to 3.3 min (36 atoms, 81 k-points, cell with vacuum) on 16 vCPUs (Intel Xeon), summing to 17 min.", "Together these used 12 vCPU-hours.", "These runs were for 4 cuts of its faces together."]}}